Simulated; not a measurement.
{"formula": "SrAu2(SO4)4", "space_group": "C2/c", "property": "electronic permittivity and Born charges", "method": {"name": "HSE06 perturbation theory, with the ions held, on the structure from r²SCAN", "program": "dft", "known_error": "In our tests of HSE06 on 19 crystals without moments, the electronic permittivity was typically 2% from the measured one, and at worst 35% too low."}, "notes": ["The indices and the reflectance, at normal incidence, hold well below the gap and above the vibrations, and the polarisability is by Clausius and Mossotti's relation. A single permittivity is a mean over directions, and the single index and the reflectance follow from the mean electronic permittivity. The principal indices are listed lowest first, and the birefringence is their spread.", "Tensors have x along a and y in the plane of a and b, and a Born tensor is that of the atom at its site's listed position, with a row for each direction of the field. An element's sites are numbered in the structure's order.", "The structure's stability wasn't tested in HSE06.", "The values leave out spin–orbit coupling.", "The remaining notes are on the crystal's structure and ground state.", "In our tests on compounds of Rh, Ir, Pd, Pt or Au with oxygen or a halogen, the gap in r²SCAN was typically 30 to 50% narrower than HSE06's, which may itself be too wide."], "values": {"electronic_permittivity": 2.77, "refractive_index": 1.66, "principal_refractive_indices": [1.455, 1.712, 1.803], "birefringence": 0.348, "reflectance_below_the_gap": 0.062, "electronic_polarisability_Å3_per_formula_unit": 32.6, "electronic_permittivity_tensor": [[2.93, 0, 0.04], [0, 3.25, 0], [0.04, 0, 2.12]], "born_charges_e": [{"site": "Sr", "mean": 3.2, "tensor": [[3.43, 0, -0.15], [0, 3.19, 0], [0.15, 0, 2.97]]}, {"site": "Au1", "mean": 2.28, "tensor": [[2.51, 0.8, -0.76], [0.77, 3.46, -0.01], [-0.41, -0.07, 0.87]]}, {"site": "Au2", "mean": 2.31, "tensor": [[2.46, 0.89, 0.84], [0.9, 3.41, -0.17], [0.54, -0.04, 1.06]]}, {"site": "S1", "mean": 3.72, "tensor": [[4.18, -0.21, -1.18], [-0.58, 4.46, 2.14], [0.44, -0.39, 2.5]]}, {"site": "S2", "mean": 3.64, "tensor": [[4.01, 0.33, 1.43], [0.33, 4.54, 2.07], [-0.34, -0.47, 2.38]]}, {"site": "O1", "mean": -1.38, "tensor": [[-0.59, 0.14, 0.12], [-0.2, -2.91, -1.15], [-0.08, -0.17, -0.65]]}, {"site": "O2", "mean": -1.37, "tensor": [[-2.64, -0.57, 0.54], [-1.14, -0.93, 0.36], [-0.19, -0.1, -0.55]]}, {"site": "O3", "mean": -1.5, "tensor": [[-1.18, -0.43, 0.53], [-0.21, -2.09, 0.48], [0.1, 0.68, -1.21]]}, {"site": "O4", "mean": -1.35, "tensor": [[-2.46, -0.61, -0.66], [-1.07, -0.95, -0.44], [0.03, 0.07, -0.64]]}, {"site": "O5", "mean": -1.38, "tensor": [[-1.93, -0.27, 0.42], [-0.14, -1.07, -0.25], [0.65, 0.23, -1.14]]}, {"site": "O6", "mean": -1.5, "tensor": [[-1.15, -0.36, -0.53], [-0.18, -2.12, -0.48], [-0.12, -0.76, -1.23]]}, {"site": "O7", "mean": -1.36, "tensor": [[-0.57, -0.18, -0.14], [0.32, -2.93, -0.94], [0.08, -0.03, -0.59]]}, {"site": "O8", "mean": -1.42, "tensor": [[-1.89, 0.27, -0.5], [0.19, -1.04, -0.24], [-0.7, 0.22, -1.33]]}]}, "structure": {"cell": {"a": 9.8, "b": 15.754, "c": 10.566, "beta": 115.29}, "sites": [["Sr", "4e", 0, 0.371, 0.25], ["Au", "4a", 0, 0, 0], ["Au", "4c", 0.25, 0.25, 0], ["S", "8f", 0.0672, 0.1948, 0.5337], ["S", "8f", 0.2056, 0.4436, 1.005], ["O", "8f", 0.0068, 0.1186, 0.4348], ["O", "8f", 0.0365, 0.2116, 0.8944], ["O", "8f", 0.0584, 0.2643, 0.4418], ["O", "8f", 0.1267, 0.0386, 0.9037], ["O", "8f", 0.1404, 0.428, 0.1013], ["O", "8f", 0.1439, 0.4886, 0.4053], ["O", "8f", 0.1928, 0.3653, 0.9143], ["O", "8f", 0.2119, 0.1768, 0.6465]], "relaxed_in": "r²SCAN", "starting_structure": "a calculated one from the Materials Project"}, "ground_state": {"method": "r²SCAN", "program": "dft", "energy_above_hull_meV_per_atom": 0, "magnetic_order": "none"}, "run_times": {"this_property": ["HSE06 single point (46 atoms, 9 k-points): 94 s on 16 vCPUs (Intel Xeon).", "HSE06 DFPT permittivity and Born charges with their ground state (46 atoms, 9 k-points, further k-points of its own for the field's response): 4.5 min on 32 vCPUs (Intel Xeon).", "Together these used 2.8 vCPU-hours."]}}